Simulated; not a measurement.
{"formula": "NdYNBr3", "space_group": "C2/m", "property": "effective masses", "method": {"name": "r²SCAN+rVV10 without spin–orbit coupling or phonons, as the bare bands' conductivity masses, averaged over each edge's carriers at 300 K", "program": "Our DFT code and BoltzTraP2 26.3.1", "known_error": "We have no test with 4f electrons in the core, and in our tests against HSE06 with spin–orbit coupling, r²SCAN's mean masses were 8% off for the electrons of 12 semiconductors and 13% off for the holes of nine, which were mostly too light."}, "notes": ["A carrier's mass is the harmonic mean over directions.", "The distance to the next band is the least at one k-point, among the states within 0.1 eV of the edge.", "Real 4f levels, which are left out, can lie within the gap, and then take the place of a band edge.", "Values are capped at 50 mₑ. A heavier mass is only rough, and the interpolation's noise can make it far too light.", "Coordinates of k are in the reciprocal axes of the conventional cell.", "The remaining notes are on the crystal's structure and ground state.", "Nd is calculated as trivalent, with its 4f electrons held in the core, so their moment and levels are left out. Its PAW file is pslibrary's, regenerated with an added f projector that was set by agreement with VASP.", "The gap in r²SCAN+rVV10 is usually too narrow, but the 4f levels that are left out, above all Pr's and Tb's, can really lie inside a wide gap, and make the real one narrower still."], "structure": {"cell": {"a": 16.882, "b": 3.953, "c": 11.152, "beta": 120.4}, "sites": [["Nd", "4i", 0.1348, 0, 0.2875], ["Y", "4i", 0.4189, 0, 0.0436], ["N", "4i", 0.4287, 0, 0.8506], ["Br", "4i", 0.0538, 0, 0.7477], ["Br", "4i", 0.2235, 0, 0.1126], ["Br", "4i", 0.3411, 0, 0.4837]], "relaxed_in": "r²SCAN+rVV10", "starting_structure": "a calculated one from the Open Quantum Materials Database"}, "values": {"electron_mass_mₑ": 1.5, "electron_masses_by_direction_mₑ": {"along b": 0.9, "at 10° from a": 1.4, "at 10° from the normal to the ab plane": 4.2}, "electron_mass_within_layers_mₑ": 1.5, "electron_density_of_states_mass_mₑ": 1.5, "effective_density_of_conduction_states_at_300_K_per_cm3": 4.6e+19, "conduction_bottom_at": "zone-boundary point k = (1, 0, 0)", "distance_to_the_next_conduction_band_eV": 1.34, "hole_mass_mₑ": 2.5, "hole_masses_by_direction_mₑ": {"along b": 0.83, "at 2° from c": "over 50", "at 2° from the normal to the bc plane": "over 50"}, "hole_mass_within_layers_mₑ": 1.7, "hole_density_of_states_mass_mₑ": 6.7, "effective_density_of_valence_states_at_300_K_per_cm3": 4.4e+20, "valence_top_at": "zone-boundary point k = (0.5, 0.5, 0)", "distance_to_the_next_valence_band_eV": 0.38}, "ground_state": {"method": "r²SCAN+rVV10", "program": "our DFT code", "energy_above_hull_meV_per_atom": 14, "magnetic_order_without_4f_moments": "none"}, "notes_on_the_results": {"notes": ["Holes, whose edge lies at the zone-boundary point k = (0.5, 0.5, 0): 0.83 mₑ along b, 230 at 2° from c and 2100 at 2° from the normal to the bc plane, with a harmonic mean of 2.48. Within the layers the mass runs from 0.83 mₑ along b to 460 at 16° from the normal to the ab plane, with a harmonic mean of 1.66, or 1.64 with the heavier counted as 50. Their density-of-states mass, with all bands and valleys, is 6.73 mₑ. At the edge's own wavevector, the next band lies 0.55 eV lower. Among the states within 0.1 eV of the edge, that vertical distance falls to about 0.38 eV."]}, "run_times": {"this_property": ["Our DFT code, r²SCAN+rVV10 single point with band energies, 5 runs (12 atoms, 36 k-points): from 12 s (bands at 60 k-points) to 20 s (bands at 320 k-points) on 16 vCPUs (Intel Xeon), summing to 81 s.", "Our DFT code, r²SCAN+rVV10 single point with band energies (12 atoms, 36 k-points, bands at 1 k-point): 11 s on 4 vCPUs (Intel Xeon).", "BoltzTraP2, band interpolation and Boltzmann transport (12 atoms, 3 bands, 531 irreducible k-points): 5 s on 4 vCPUs (AMD EPYC).", "Together these used 23 vCPU-minutes."]}}